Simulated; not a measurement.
{"formula": "Fe3Si", "space_group": "Fm-3m", "property": "dilute substitutional solute", "of": {"solute": "Ga"}, "method": {"name": "r²SCAN supercell, relaxed in a fixed cell and corrected for its strain", "program": "dft", "known_error": "In pure non-magnetic metals, plain r²SCAN missed 22 measured heats of solution by 0.13 eV on average and up to 0.5, 32 changes of volume by 0.6 Å³ and up to 3.8, with transition metals' the worst, and 18 bindings with a vacancy by 0.07 eV and up to 0.2, and all three heats at saturation were 0.3 to 0.7 eV too high; no compound was checked; no magnet was checked in this functional."}, "notes": ["One atom of Ga took the place of one of Si or Fe in a ferromagnetic supercell of 64 atoms that repeats every 9.7 Å, and the atoms were relaxed in the fixed cell. Each of three unlike sites was calculated.", "An element's sites are numbered in the order in which the structure lists them.", "The remaining notes are on the crystal's structure and ground state.", "A real form can lie above another if it is made at high pressure or temperature. DFT can also misrank two forms, as r²SCAN puts rutile above anatase, and hcp Co above bcc.", "r²SCAN puts the magnetic metals Cr, Fe and Co too low in energy beside many of their compounds, so one that has been made can seem unstable, most of all where that element is among its competing phases.", "r²SCAN can give a metal moments that are too large, or that the real one lacks, and can choose the wrong order."], "structure": {"cell": {"a": 5.621}, "sites": [["Fe", "4a", 0, 0, 0], ["Fe", "8c", 0.25, 0.25, 0.25], ["Si", "4b", 0.5, 0.5, 0.5]], "relaxed_in": "r²SCAN", "starting_structure": "a measured one from the Crystallography Open Database"}, "values": {"replaces": "Si", "heat_of_solution_from_its_element_eV": 0.05, "chemical_potential_of_the_replaced_atom_for_that_heat_from_its_element_eV": -0.62, "heat_of_solution_at_saturation_eV": 0.42, "change_of_volume_Å3_per_solute_atom": 4.1}, "ground_state": {"method": "r²SCAN", "program": "dft", "energy_above_hull_meV_per_atom": 15, "magnetic_order": "ferromagnetic"}, "notes_on_the_results": {"notes": ["Its heat of solution on Si is 0.05 eV, counted from α-Ga (space group Cmce). That is for the growth of the host that favours the solute most, with a chemical potential, counted from the element at 0 K, of −0.62 eV for Si, in equilibrium with solid Fe₅Si from Alexandria. The heat would be 0.58 eV on Fe2 and 0.81 eV on Fe1, in the growth that favours each. So those differences needn't be site preferences. The Ga prefers the site of Si to that of Fe2 by 0.59 eV where the host is grown poorest in Si, and the site of Si to that of Fe2 by 0.33 eV where it is poorest in Fe. At saturation the heat on Si is 0.42 eV, with chemical potentials, counted from the elements at 0 K, of −0.17 eV for Ga and −0.43 eV for Si, in equilibrium with solid Fe₆GaSi (structure by analogy). That heat depends on how stable solid Fe₆GaSi really is, for which only a predicted structure was used. The higher the heat at saturation, the less dissolves.", "With the Ga on Si, relaxing moves the nearest atoms: 14 Fe by 0.02 Å outwards on average. The Ga stays on the site, and as nearest neighbours has 14 Fe at 2.47 to 2.81 Å. By the cell's stress and the host's bulk modulus, each atom of Ga would swell the crystal by 4.1 Å³, or 37% of a mean atom's volume. The Ga has next to no moment. It changes the crystal's net moment by +0.43 μB.", "On Fe2 the Ga would change the volume by +6.0 Å³, has next to no moment, and has 10 Fe at 2.49 to 2.77 Å and 4 Si at 2.59 Å. On Fe1 it would change the volume by +3.4 Å³, has a moment of 0.11 μB against the host's, and has 8 Fe at 2.40 Å and 6 Si at 2.88 Å.", "No site between the atoms was calculated. Each cell was relaxed again after the Ga had been pushed 0.3 Å off its place, so that no symmetry could hold it. That gained no more than 0.02 eV. A lower form may still have been missed. Zero-point motion and the entropy of vibrations are left out.", "The remaining notes are on the crystal's structure and ground state.", "The crystal lies 15 meV per atom above another structure of this formula, one from our own calculations in space group Pm-3n."]}, "run_times": {"this_property": ["Choice of a supercell: 3 s on 16 vCPUs (AMD EPYC).", "r²SCAN single point, 3 runs (4 atoms, 3,456 k-points, spin-polarised): 7 to 11 s each on 4 vCPUs (AMD EPYC), summing to 29 s.", "r²SCAN single point, 3 runs (64 atoms, 6×6×6 k-mesh, spin-polarised): 65 s to 1.9 min each on 16 vCPUs (AMD EPYC), summing to 4.1 min.", "r²SCAN relaxation in a fixed cell, 9 runs (64 atoms, 3×3×3 k-mesh, spin-polarised): from 23 s (4 steps) to 3.6 min (5 steps) on 16 vCPUs (AMD EPYC), summing to 13 min.", "Together these used 4.6 vCPU-hours.", "Its runs, timed or not, include those on the perfect crystal, but not any shared ones behind its elements' energies and its competing phases."]}}